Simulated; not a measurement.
{"formula": "SrMgGe", "space_group": "Pnma", "property": "point defect", "of": {"defect": "Al on Mg's site"}, "method": {"name": "r²SCAN supercell at one k-point, searched from several starting structures in PBEsol, corrected for its size, and set against HSE06's band edges", "program": "VASP 6.6.1, with our DFT code for the band edges and the permittivity, and pydefect 0.10.1 for the correction", "known_error": "Twenty donors' levels were 0.15 eV from measured ones on average, but the seven deeper than 0.1 eV were 0.4 off and the worst 1.4; formation energies were 0.5 eV off for Schottky and Frenkel pairs, nearly all in halides, and a like calculation of neutral oxygen vacancies was 0.8 eV off."}, "notes": ["Aligned by the mean electrostatic potential, HSE06's valence-band top lies 0.12 eV below r²SCAN's, and its conduction-band bottom 0.02 eV below r²SCAN's, whose gap is 0.30 eV with the supercell's settings. Unless it is said below, a deep level stays put while those edges move, so its depth changes by that edge's shift.", "Only the nearest neighbours are listed, so longer bonds may be left out.", "The remaining notes are on the crystal's structure and ground state.", "A real form can lie above another if it is made at high pressure or temperature. DFT can also misrank two forms, as r²SCAN puts rutile above anatase, and hcp Co above bcc."], "caution": "Some of these results are doubtful; see the notes after them.", "values": {"host_band_gap_eV": 0.39, "stable_charges": [1, 0], "further_charges_may_be_stable": true, "transition_levels": [{"charges": "+1/0", "above_valence_band_eV": 0.39, "below_conduction_band_eV": 0.01, "kind": "shallow donor"}], "formation_energy_with_fermi_level_at_valence_band_top_eV": {"+1": 0.12, "0": 0.51}, "formation_energy_with_fermi_level_in_mid_gap_eV": 0.32, "growth_for_these_energies": {"favours_the_defect": "most", "chemical_potentials_from_elements_at_0_K_eV": {"Al": -0.1, "Mg": -0.32}, "in_equilibrium_with": ["solid SrAlGe from the Materials Project"]}}, "structure": {"cell": {"a": 7.842, "b": 4.605, "c": 8.567}, "sites": [["Sr", "4c", 0.0151, 0.25, 0.1834], ["Mg", "4c", 0.1413, 0.25, 0.5629], ["Ge", "4c", 0.2803, 0.25, 0.8914]], "relaxed_in": "r²SCAN", "starting_structure": "a calculated one from the Materials Project"}, "ground_state": {"method": "r²SCAN", "program": "our DFT code", "energy_above_hull_meV_per_atom": 11, "magnetic_order": "none"}, "notes_on_the_results": {"notes": ["Charges from +1 to −1 were calculated, in a supercell of 48 atoms whose images lie 11.6 Å apart. There, at one mean-value k-point, away from Γ, VASP relaxed ten defect structures with PBEsol, and then, with r²SCAN, the best at each charge that the defect held. A relaxation stops, often at its first step in the second functional, once it is predicted to gain under 4 meV more in the first or 8 meV in the second, and that gain is counted. One that runs out of steps may have up to 50 meV left. The size correction (after Kumagai and Oba) uses a static permittivity of 23 to 31 by axis, from our DFT code's perturbation theory with r²SCAN. That functional gives this crystal a direct gap of only 0.32 eV, so the permittivity is a rough one, from a coarse k-mesh that avoids the points of high symmetry.", "The level (+1/0) is shallow: no deeper state of its electron was found by a search that began in PBEsol, and a hydrogen-like model with a calculated band mass of 0.3 free-electron masses binds it by under 0.01 eV.", "At a charge of +1, it has 4 Ge at 2.67 to 2.96 Å, 2 Mg at 3.36 to 3.40 Å and 3 Sr at 3.38 Å, where Mg had 4 Ge at 2.80 to 3.02 Å, 2 Mg at 3.37 Å and 3 Sr at 3.40 Å.", "At a charge of −1 the extra electrons spread widely from each of the search's usual starting structures that settled in PBEsol, whose conduction band lies too low. So four distorted starting structures were relaxed again at a k-point where that band lies 0.26 eV higher. None gave a settled structure with those electrons localised in the gap. A DX centre isn't ruled out.", "With the Fermi level at the valence-band top, the formation energy is 1.05 eV at a charge of −1. By these runs that charge is never stable, and in a larger cell the defect may not keep it.", "The remaining notes are on the crystal's structure and ground state.", "The crystal lies 11 meV per atom above another structure of this formula, one built by analogy with a form of BaMgGe, in space group P4/nmm.", "In r²SCAN, a gap as narrow as this crystal's is often half the real one, or less."]}, "run_times": {"this_property": ["Our DFT code, r²SCAN single point (12 atoms, 45 k-points): 9 s on 4 vCPUs (AMD EPYC).", "Our DFT code, HSE06 single point with band energies (12 atoms, 54 k-points, bands at 4 k-points): 85 s on 16 vCPUs (AMD EPYC).", "Our DFT code, r²SCAN single point with band energies (12 atoms, 72 k-points, bands at 4 k-points): 10 s on 4 vCPUs (AMD EPYC).", "Our DFT code, r²SCAN DFPT permittivity and Born charges with their ground state (12 atoms, 45 k-points): 1.7 min on 16 vCPUs (AMD EPYC).", "Our DFT code, r²SCAN DFPT Γ-point phonons with their ground state (12 atoms, 45 k-points): 11 min on 16 vCPUs (AMD EPYC).", "pydefect, finite-size charge corrections, 10 runs: 2 to 4 s each on 4 vCPUs (Intel Xeon), summing to 29 s.", "Its runs, timed or not, include those on the perfect crystal, and any on an element, but not those behind its hull of competing phases."]}}